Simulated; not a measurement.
{"formula": "CaNi4AsP2", "space_group": "P4/mmm", "property": "orbital make-up of the electronic states", "method": {"name": "r²SCAN, with Löwdin's projections of the states", "program": "our DFT code", "known_error": "In our tests on 61 crystals, our DFT code and VASP agreed within 0.05 eV on a centre and 1 point on a share nine times in ten, but another choice of orbitals often changes a share by 10 to 60% of itself, and typically moves a centre by 0.1 eV, or by 0.3 for an early metal's d and 0.7 for a metal's p."}, "notes": ["Our DFT code projects the states on free atoms' orbitals, made orthogonal by Löwdin's method, and our own script averages over energy, so counts and shares are approximate.", "A shell's centre is the mean energy of the middle 80% of its filled states, over all its element's atoms, and its marks are the means around their 10% and 90% points. Its count includes its share of the bonds, so a formally empty shell has one too.", "Energies are from the Fermi level, and states are counted down to −12 eV, or −17 for As 4s, As 4p and P 3p. A shell may have gaps between its marks, so its centre is a mean and needn't be a level. Weight in a distant band can pull a mark far out, and the centre too.", "Densities of states are of both spins, and are converged to about 5%, except beside narrow peaks and in dips. Those at the Fermi level are averaged over about 0.1 eV, so beside a steep edge they take in its tail.", "The rest of the states lies in shells that aren't named, such as most elements' outer s, or in no orbital, as between the atoms. Most metals' empty p shells aren't projected on, so their neighbours' counts and shares take in part of that weight.", "The empty d shell of Ca is projected on for the shares, and not for the counts.", "The d shell of Ca is wide enough to take in part of the neighbours' states, so its weight at the Fermi level can be too high."], "structure": {"cell": {"a": 3.898, "c": 7.258}, "sites": [["Ca", "1a", 0, 0, 0], ["Ni", "4i", 0, 0.5, 0.3138], ["As", "1b", 0, 0, 0.5], ["P", "2h", 0.5, 0.5, 0.1611]], "relaxed_in": "r²SCAN", "starting_structure": "a calculated one from the Alexandria database"}, "values": {"filled_shells": {"Ni 3d": {"electrons_per_atom": 8.9, "centre_eV": -2.24, "lower_mark_eV": -4.2, "upper_mark_eV": -0.8}, "As 4s": {"electrons_per_atom": 1.6, "centre_eV": -12.7, "lower_mark_eV": -13.5, "upper_mark_eV": -7.9}, "As 4p": {"electrons_per_atom": 3.9, "centre_eV": -5.19, "lower_mark_eV": -6.9, "upper_mark_eV": -2.3}, "P 3p": {"electrons_per_atom": 4.0, "centre_eV": -4.82, "lower_mark_eV": -7.2, "upper_mark_eV": -1.4}}, "states_at_the_fermi_level_per_eV_per_atom": 0.57, "mean_states_per_eV_per_atom_in_ranges_from_the_fermi_level": {"−1.5 to 0 eV": 0.75, "−0.3 to 0 eV": 0.73, "0 to 0.3 eV": 0.5, "0 to 1.5 eV": 0.36}, "shares_at_the_fermi_level_percent": {"Ni 3d": 62, "P 3p": 13, "As 4p": 10, "Ca 3d": 6, "As 4s": 1, "the rest": 8}, "states_at_the_fermi_level_per_eV_per_atom_of_its_element": {"Ca 3d": 0.28, "Ni 3d": 0.71, "As 4s": 0.03, "As 4p": 0.46, "P 3p": 0.29}}, "ground_state": {"method": "r²SCAN", "program": "our DFT code", "energy_above_hull_meV_per_atom": 73, "magnetic_order": "none"}, "notes_on_the_results": {"notes": ["Within 1.5 eV of the Fermi level the density of states, per eV and atom and averaged over about 0.1 eV, is highest (1.83) at the lower end of that range. Within 1.5 eV of the Fermi level it is lowest (0.22) at the upper end of that range."]}, "run_times": {"this_property": ["Our DFT code, r²SCAN single point with density of states, 2 runs (8 atoms, 405 k-points, 2,601-point k-mesh for the density of states): 33 to 53 s each on 4 vCPUs (AMD EPYC).", "Of these, the runs added for the analysis of the shells (methods run: r²SCAN) used 2.2 vCPU-minutes.", "Of these, the runs added for the analysis of the Fermi level (methods run: r²SCAN) used 3.5 vCPU-minutes.", "A calculation may also rest on runs that weren't added for it."]}}